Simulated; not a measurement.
{"formula": "Ca3MoO6", "space_group": "P2_1/c", "property": "vacancy", "of": {"defect": "Mo vacancy", "charge": 0}, "method": {"name": "r²SCAN supercell, relaxed in a fixed cell", "program": "dft", "known_error": "In 25 pure metals the vacancy's energy was 0.3 eV from the measured one on average and up to 1.1 eV off, and five vacancies other than O's in compounds with a gap were 0.2 to 1.1 eV too low; no alloy or metallic compound was checked, and of magnetic compounds only two oxides, whose O vacancies were 0.3 and 0.9 eV too high."}, "notes": ["Only the neutral defect was calculated, though in a crystal with a gap a charged one may cost less.", "The remaining notes are on the crystal's structure and ground state.", "The gap in r²SCAN is typically 20 to 30% too narrow, by our tests."], "caution": "Some of these results are doubtful; see the notes after them.", "structure": {"cell": {"a": 5.513, "b": 5.811, "c": 9.677, "beta": 124.51}, "sites": [["Ca", "2a", 0, 0, 0], ["Ca", "4e", 0.2262, 0.0601, 0.7433], ["Mo", "2d", 0.5, 0, 0.5], ["O", "4e", 0.1657, 0.1753, 0.4492], ["O", "4e", 0.2607, 0.725, 0.4279], ["O", "4e", 0.3914, 0.054, 0.2753]], "relaxed_in": "r²SCAN", "starting_structure": "a calculated one from the Alexandria database"}, "values": {"formation_energy_with_its_atom_put_in_its_element_eV": null, "element_as": null, "change_of_net_moment_muB": null}, "ground_state": {"method": "r²SCAN", "program": "dft", "energy_above_hull_meV_per_atom": 8, "magnetic_order": "none"}, "notes_on_the_results": {"notes": ["Those differ slightly, which adds to the error of any difference between the runs, and can by itself fail a check.", "Its energy isn't settled. Of the 41 atoms over 5.1 Å away, it moves 8 by more than the 0.5 Å that is allowed. The largest such move is Ca's 0.69 Å, so the supercell may be too small for it, or the crystal unstable. In a supercell of 80 atoms that repeats every 11.0 Å, the calculation gave 14.09 eV for the vacancy, against bcc Mo (space group Im-3m). A lone vacancy's energy in this crystal may be very different, so nothing here counts as a value. A learned potential (PET-OMat) gave DFT its first guess. Nine further starting structures for DFT had a new bond or two between the vacancy's anions, or one anion moved into the empty site. One of the first kind gave the lowest form.", "The remaining notes are on the crystal's structure and ground state.", "The crystal lies 8 meV per atom above another structure of this formula, one from Alexandria in space group R-3."]}, "run_times": {"this_property": ["The learned potential PET-OMat, relaxations of a supercell with a vacancy (79 atoms, 1 defect position): 88 s on 16 vCPUs (AMD EPYC).", "r²SCAN relaxation in a fixed cell, 16 runs (6 k-points): from 29 s (80 atoms, 7 steps) to 3.9 min (79 atoms, spin-polarised, 27 steps) on 16 vCPUs, summing to 21 min.", "r²SCAN single point, 25 runs (79 atoms): from 27 s to 85 s (both of those: 6 k-points, spin-polarised) on 16 vCPUs (AMD EPYC), summing to 16 min.", "r²SCAN single point, 2 runs (20 atoms): 7 s (24 k-points) and 15 s (64 k-points) on 4 vCPUs (AMD EPYC).", "r²SCAN single point, 3 runs (79 atoms, 6 k-points, spin-polarised): 2.4 to 4.0 min each on 16 vCPUs (AMD EPYC), summing to 9.6 min.", "r²SCAN relaxation in a fixed cell, 2 runs (79 atoms, 6 k-points, spin-polarised, 2 steps): 6.9 to 7.5 min each on 16 vCPUs (AMD EPYC).", "Together these used 17 vCPU-hours.", "Its runs, timed or not, include those on the perfect crystal, but not any shared ones behind its element's energy."]}}